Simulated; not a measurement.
{"formula": "C10H16N8O3", "space_group": "I4_1", "property": "refractive index and optical absorption", "method": {"name": "r²SCAN+rVV10 by independent particles, moved to HSE06's gap, without excitons, local fields, phonons or spin–orbit coupling", "program": "dft", "known_error": "In our tests on three crystals of molecules or rare-gas atoms the refractive index was 6 to 9% too high, partly because their relaxed cells are denser than the measured ones."}, "notes": ["Local fields, which are strong in a molecule or a molecular ion, would lower the index most along its bonds, and can halve the birefringence, though they hardly changed a carbonate's.", "The onsets rest on HSE06's gap, which is too narrow in such crystals, and leave out excitons, which lower a real edge and so take back much of that error, or reverse it. In our two tests, that gap lay 0.3 and 0.4 eV above the measured edge of absorption.", "Coordinates of k are in the reciprocal axes of the conventional cell.", "The remaining notes are on the crystal's structure and ground state.", "In a crystal of molecules, the gap in r²SCAN+rVV10 was typically 35 to 45% narrower than by G₀W₀ in our tests."], "caution": "Some of these results are doubtful; see the notes after them.", "values": {"refractive_index_at_long_wavelengths": 1.74, "electronic_permittivity": 3.03, "refractive_index_at_589_nm": 1.79, "refractive_index_at_589_nm_by_polarisation": {"across c": 1.87, "along c": 1.6}, "birefringence_at_long_wavelengths": 0.226, "birefringence_at_589_nm": 0.27, "abbe_number": 21, "onset_of_direct_absorption_at_1_per_μm_eV": 4.22, "onset_above_band_gap_eV": 0.06, "onset_of_direct_absorption_at_10_per_μm_eV": 4.22, "direct_absorption_at_589_nm_per_μm": 0, "efficiency_of_an_ideal_solar_cell_0.5_μm_thick_by_direct_absorption_percent": 0.0}, "structure": {"cell": {"a": 9.565, "c": 13.747}, "sites": [["C", "8b", 0.002, 0.2151, -0.0064], ["C", "8b", 0.0286, 0.0696, 0.7437], ["C", "8b", 0.051, 0.2928, 0.7533], ["C", "8b", 0.0614, 0.804, 0.0945], ["C", "8b", 0.1837, 0.2401, 0.75], ["H", "8b", 0.0061, 0.9197, 0.3609], ["H", "8b", 0.0196, 0.4004, 0.7593], ["H", "8b", 0.0403, 0.6763, 0.481], ["H", "8b", 0.061, 0.1219, 0.9731], ["H", "8b", 0.0796, 0.7693, 0.9396], ["H", "8b", 0.0758, 0.7143, 0.2824], ["H", "8b", 0.1707, 0.7865, 0.4607], ["H", "8b", 0.212, 0.2856, 0.4998], ["O", "4a", 0, 0, 0.3171], ["O", "8b", 0.009, 0.7485, 0.1669], ["N", "8b", 0.0453, 0.8125, 0.749], ["N", "8b", 0.0801, 0.7467, 0.4323], ["N", "8b", 0.0981, 0.3311, -0.0068], ["N", "8b", 0.1131, 0.6734, 0.3463]], "relaxed_in": "r²SCAN+rVV10", "starting_structure": "a measured one from the Crystallography Open Database"}, "ground_state": {"method": "r²SCAN+rVV10", "program": "dft", "energy_above_hull_meV_per_atom": 204, "magnetic_order": "none"}, "notes_on_the_results": {"notes": ["Every transition is moved up by 0.76 eV, which makes the least direct gap 4.22 eV, as in HSE06. The band gap in HSE06 is 4.16 eV, and without phonons nothing is absorbed between the two.", "The transition across r²SCAN+rVV10's least direct gap, at a point near k = (0, 0, 0.56), is weak: its Kane energy 2|p|²/m is 0.83 eV, as a mean over polarisations (1.3 across c and 0.00 along c). The first transition at that point whose mean Kane energy is 1 eV or more lies 0.10 eV higher. But absorption is strong just above that gap, so the transition across the least direct gap doesn't describe the edge.", "Some polarisation reaches 1 per μm at 4.22 eV, but from 4.60 to 5.06 eV none does, and only at 5.51 eV do they all. By axis, it is first reached at 4.22 eV across c and 5.51 eV along c. In between, the strongest absorption falls back to 0.00 per μm, at 4.60 eV.", "Up to 11 eV, the mean ε₂, smoothed by 0.1 eV, has 5 peaks, of which the lowest in energy and the most prominent are 6.4 at 4.3 eV, 3.1 at 6.7 eV, 1.5 at 7.5 eV and 2.5 at 9.7 eV.", "A weaker band lies below the main absorption, and the onset at 1 per μm may be either's.", "The remaining notes are on the crystal's structure and ground state.", "Its volume ends 7% smaller than in the measured structure from which it began. The calculation leaves out thermal and zero-point expansion."]}, "run_times": {"this_property": ["HSE06 single point with band energies (74 atoms, 2×2×2 k-mesh, bands at 2 k-points): 44 s on 16 vCPUs (Intel Xeon).", "r²SCAN+rVV10 single point with independent-particle optics (74 atoms, 3×3×3 k-mesh, 277 bands, k·p interpolation between the k-points): 43 s on 16 vCPUs (Intel Xeon).", "r²SCAN+rVV10 single point with independent-particle optics (74 atoms, 3×3×3 k-mesh, 1 k-point for the optics, 99 empty bands): 25 s on 16 vCPUs (Intel Xeon).", "Together these used 30 vCPU-minutes."]}}